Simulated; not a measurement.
{"formula": "CaNi3Sn2", "space_group": "P6_3/mmc", "property": "optical response and colour of a metal", "method": {"name": "r²SCAN", "program": "dft", "known_error": "In our tests on 21 metals, its reflectance near 633 nm missed the measured one by 4 percentage points in the median, but by 19 to 28 in copper, TiN and AuAl₂, and in an earlier test by 38 in VN."}, "notes": ["The spectrum is that of independent particles, without local fields or spin–orbit coupling. The free electrons' damping isn't calculated, but taken as 0.1 eV. The transitions between bands are smeared by 0.1 eV, and their lifetimes, which would smooth peaks and dips, are left out.", "A reflectance is a flat surface's at normal incidence, and the colour is that of its mirror reflection in daylight. They and ε are means over polarisations. The film is free-standing and has that mean ε, and the sunlight is AM1.5G. The sphere is far smaller than the wavelength, and a value for a range is a mean over photon energy.", "The lowest plasmon is taken as the first energy at which ε₁ rises through zero with an ε₂ under 2, or under 5 if that zero is sharp. The strongest peak of energy loss can lie far higher. Over 8 eV ε₁ often grazes zero, so the plasmon can be many eV wide, and another zero could have counted. Its energy hasn't been tested against measurement."], "values": {"unscreened_plasma_energy_of_free_electrons_eV": 4.66, "least_unscreened_plasma_energy_over_polarisations_eV": 2.0, "polarisation_of_plasmon_and_onset": "across c", "lowest_plasmon_eV": 13.34, "interband_onset_eV": null, "reflectance_percent": {"450 nm": 39, "550 nm": 46, "633 nm": 52, "650 nm": 54}, "permittivity_at_633_nm": {"ε1": -2.9, "ε2": 11}, "interband_ε2": {"0.5 eV": 35, "0.75 eV": 20, "1 eV": 20, "1.25 eV": 17, "1.5 eV": 15, "2 eV": 10, "3 eV": 7.9, "5 eV": 8.0}, "plasmonic_quality_−ε1/ε2_at_633_nm": 0.28, "colour_CIELAB": {"L*": 74, "a*": 2, "b*": 8, "C*": 8}, "sunlight_absorbed_by_an_opaque_piece_percent": 43, "daylight_through_a_10_nm_film_percent": 41, "width_of_hyperbolic_range_eV": 0.0, "absorption_of_a_small_sphere_in_water_um2_per_um3": {"400 to 700 nm": 25, "700 to 1350 nm": 6.8}, "mean_interband_ε2_from_800_to_2500_nm": 19}, "structure": {"cell": {"a": 4.214, "c": 14.27}, "sites": [["Ca", "2b", 0, 0, 0.25], ["Ni", "2a", 0, 0, 0], ["Ni", "4f", "1/3", "2/3", 0.0721], ["Sn", "4f", "1/3", "2/3", 0.6042]], "relaxed_in": "r²SCAN", "starting_structure": "a calculated one from the Alexandria database"}, "ground_state": {"method": "r²SCAN", "program": "dft", "energy_above_hull_meV_per_atom": 50, "magnetic_order": "none"}, "notes_on_the_results": {"notes": ["The free electrons' plasma energy is 4.66 eV (5.5 across c and 2.0 along c). The plasmon is given for light polarised across c, where the crystal conducts best. That polarisation's ε₁ first rises through zero at 2.88 eV, but with an ε₂ of 7.6 that is too damped to count as a plasmon. The lowest zero that is sharp, or has little loss, is the plasmon at 13.34 eV.", "Up to 8 eV, the mean ε₂ of the transitions between bands has a local peak of 8.6 at 4.3 eV. For light polarised across c, the ε₂ of the transitions between bands is already over 1 at 0.3 eV, the lowest energy that is looked at, so no onset is given. A clear window, in which it stays under 1 just above the plasmon, is looked for only where the plasmon lies under 5 eV.", "At 633 nm, by axis, ε is −5.4 + 9.2i across c and 2.0 + 13i along c. Depending on the polarisation, it reflects 56% across c and 44% along c, a contrast of 12 points.", "Between 0.5 and 5 eV, a small sphere of it in water absorbs with its most prominent peak at 3.80 eV, where its cross-section for each volume is 43 μm² per μm³ and ε is −0.08 + 6.7i for the polarisation that absorbs most. By 5 eV that cross-section has risen further, to 58. The sphere's plasmon needs ε₁ near −3.5 and a small ε₂.", "From 0.64 eV to 2.87 eV, ε₁ is negative for one polarisation and positive for another, and that is the widest of several such stretches. But to count as hyperbolic it has to be larger in size than ε₂ in both, and no such range is 0.05 eV wide. Within that stretch it comes nearest at 1.12 eV, where ε is −24 + 19i across c and 8.2 + 20i along c."]}, "run_times": {"this_property": ["r²SCAN single point with independent-particle optics (12 atoms, 300 k-points, 200 bands, k·p interpolation between the k-points): 2.4 min on 4 vCPUs (AMD EPYC)."]}}